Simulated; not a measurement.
{"material": "amorphous Si₅₁B₃₅La₁₄ oxide", "family": "silicate glasses and oxynitrides", "design": {"base": "Si", "second": "La", "second_percent": 14, "third": "B", "third_percent": 35, "fourth": null, "fourth_percent": 0, "nitrogen": 0}, "nominal_atomic_percent": {"B": 12.7, "La": 5.08, "O": 63.7, "Si": 18.51}, "method": "One cell of this glass, which learned potentials quenched from the melt and DFT then relaxed. One cell's values scatter about the glass's. Springs kept the hot anions from pairing. So fast a quench leaves more disorder than a real glass has, and the composition may really crystallise or unmix. VASP then calculated the cells in r²SCAN+rVV10 at one k-point, without spin. A cell counts as relaxed if no force is over 0.15 eV/Å. A learned potential proposes how the ions follow a strain or a field, and directions in which it slides are pinned. That can leave one cell's modulus a fifth too high. The moduli are Voigt's averages, an upper bound. Neighbours are counted within 1.32 times the cation's usual distance to its three nearest anions, and their means are over the cations. The mean bond length averages each kind of bond's median. The formation energy is from the elements' crystals and molecules, whose runs had their own cutoff and k-meshes, with no correction. The electrons' responses are plain r²SCAN's. The spectrum is of independent electrons on a finer mesh, with the empty bands raised by HSE06's shift. Tauc's line is fitted where α is 30,000 to 200,000 per cm, and no gap is given where it ends well below the cells' lowest transitions. The index is at 633 nm, from ε∞ in a finite field, with that spectrum's dispersion.", "check_against_measurements": {"summary": "Against measurements on dense films and bulk glasses of oxides and oxynitrides, this method's mean error, and its root-mean-square error in a change, were: density 1% low and 5% (45 cases); Young's modulus 18% low and 21% (29 cases); index 1% high and 3% (34 cases); dielectric constant κ 3% low and 37% (76 cases); Tauc gap 13% low and 23% (31 cases, and 1 with no value). Over amorphous materials of all sorts, they were 1% high and 2% for 50 bond lengths, and 1% high and 13% for 53 coordination numbers. No formation energy or thermal conductivity was compared.", "properties": {"density": {"bar": "met", "least_change_taken_as_resolved": "12%"}, "Young's modulus": {"bar": "missed, with an error in a change of 21% (23% among films), against a bar of 11% and 64% for predicting no change", "least_change_taken_as_resolved": "26%"}, "refractive index": {"bar": "missed, with an error in a change of 4.1% among films, against a bar of 3.5% and 19% for predicting no change", "least_change_taken_as_resolved": "7%"}, "dielectric constant κ": {"bar": "missed, with an error in a change of 37% (45% among films), against a bar of 15% and 90% for predicting no change", "least_change_taken_as_resolved": "57%"}, "Tauc gap": {"bar": "missed, with an error in a change of 23%, against a bar of 9% and 39% for predicting no change", "least_change_taken_as_resolved": "26%"}, "mean bond length": {"bar": "missed, with an error in a change of 2.7% among films, against a bar of 2% and 22% for predicting no change", "least_change_taken_as_resolved": "4%"}, "mean coordination number": {"bar": "missed, with an error in a change of 13% (15% among films), against a bar of 10% and 69% for predicting no change", "least_change_taken_as_resolved": "17%"}}}, "atoms_in_the_cell": {"B": 13, "La": 5, "O": 65, "Si": 19}, "density_g_per_cm3": 3.013, "youngs_modulus_gpa": 63.485, "mean_coordination": 4.081, "mean_bond_length_angstrom": 1.761, "formation_energy_ev_per_atom": -2.951, "static_dielectric_constant": 6.727, "refractive_index": 1.601, "tauc_gap_ev": 7.03, "bulk_modulus_gpa": 47.611, "shear_modulus_gpa": 24.842, "electronic_dielectric_constant": 2.533, "hse06_gap_between_levels_at_gamma_ev": 6.159, "failures": [], "structure_from_the_learned_potential": {"cubic_cell_side_angstrom": 10.998, "positions_angstrom": {"B": [[9.318, 2.954, 3.448], [2.588, 6.36, 9.725], [10.557, 6.823, 4.179], [0.601, 2.955, 0.865], [6.51, 0.443, 9.108], [4.281, 5.78, 3.164], [2.8, 8.478, 8.279], [3.499, 1.227, 4.477], [7.654, 9.213, 8.93], [9.255, 3.705, 0.951], [0.261, 2.195, 8.961], [5.005, 2.365, 9.586], [0.57, 6.734, 0.376]], "La": [[10.177, 5.119, 9.204], [3.069, 8.31, 1.886], [10.788, 9.934, 7.869], [2.942, 0.21, 10.112], [1.025, 3.298, 5.613]], "O": [[0.272, 10.925, 3.07], [1.082, 7.479, 1.317], [9.917, 6.877, 5.382], [6.54, 2.928, 4.437], [3.301, 7.343, 5.359], [3.521, 2.482, 9.419], [3.517, 7.009, 10.8], [2.643, 7.167, 8.55], [2.046, 9.481, 8.834], [7.619, 1.226, 9.325], [7.245, 10.362, 0.675], [6.612, 10.079, 8.868], [3.769, 8.888, 7.359], [9.935, 2.578, 8.675], [7.771, 6.206, 1.632], [5.52, 4.066, 6.463], [5.722, 3.414, 8.967], [10.015, 3.317, 4.489], [6.767, 0.239, 4.474], [5.843, 8.096, 0.494], [5.707, 7.102, 6.521], [0.719, 0.948, 9.01], [4.174, 0.201, 3.893], [6.116, 1.47, 2.315], [4.438, 10.197, 0.585], [8.967, 8.512, 1.276], [10.162, 7.316, 8.131], [9.196, 3.756, 2.285], [4.683, 4.847, 4.122], [5.291, 2.238, 10.983], [5.217, 9.258, 5.25], [0.19, 5.243, 7.019], [8.247, 4.196, 0.124], [7.638, 8.063, 8.198], [1.948, 9.289, 4.257], [3.059, 5.045, 9.487], [3.334, 5.362, 2.209], [5.909, 5.576, 10.89], [3.79, 2.77, 2.051], [0.958, 6.863, 4.136], [8.769, 9.457, 9.757], [1.845, 3.716, 3.648], [1.161, 6.252, 10.233], [0.812, 1.653, 1.159], [1.051, 3.336, 9.158], [5.263, 0.972, 9.037], [9.951, 10.838, 0.716], [0.963, 7.962, 6.458], [7.805, 2.954, 7.379], [2.671, 3.639, 7.153], [1.618, 10.247, 0.876], [4.036, 2.375, 4.968], [10.391, 3.344, 0.273], [0.289, 10.679, 5.783], [8.608, 1.756, 3.354], [2.132, 1.029, 4.625], [9.839, 6.774, 3.055], [1.54, 3.891, 1.065], [7.181, 5.437, 7.992], [9.13, 0.444, 7.362], [5.396, 7.203, 9.031], [6.191, 3.973, 1.825], [10.17, 6.35, 0.435], [4.641, 7.045, 3.062], [5.768, 9.518, 2.696]], "Si": [[9.189, 6.964, 1.622], [8.744, 9.826, 0.377], [5.316, 2.627, 1.508], [5.134, 6.949, 10.582], [2.666, 3.699, 8.725], [6.531, 3.921, 7.699], [8.605, 1.726, 8.113], [1.819, 7.873, 5.083], [5.516, 10.298, 4.084], [10.8, 6.783, 6.771], [7.003, 4.994, 0.899], [0.396, 0.092, 1.458], [2.632, 3.908, 2.298], [5.159, 3.58, 4.975], [6.501, 6.927, 7.907], [7.044, 1.614, 3.653], [4.514, 8.122, 6.135], [1.111, 10.73, 4.446], [5.849, 9.628, 1.079]]}}, "structure_relaxed_by_dft": {"cubic_cell_side_angstrom": 10.99, "positions_angstrom": {"B": [[9.312, 2.977, 3.454], [2.581, 6.358, 9.712], [10.545, 6.816, 4.177], [0.604, 2.956, 0.866], [6.501, 0.442, 9.107], [4.301, 5.781, 3.161], [2.797, 8.46, 8.251], [3.501, 1.235, 4.464], [7.646, 9.205, 8.923], [9.245, 3.706, 0.949], [0.251, 2.191, 8.974], [5.0, 2.364, 9.585], [0.56, 6.736, 0.374]], "La": [[10.159, 5.117, 9.205], [3.063, 8.292, 1.878], [10.776, 9.915, 7.865], [2.935, 0.214, 10.103], [1.021, 3.298, 5.601]], "O": [[0.26, 10.907, 3.078], [1.067, 7.483, 1.318], [9.914, 6.862, 5.389], [6.544, 2.921, 4.438], [3.301, 7.313, 5.337], [3.508, 2.482, 9.434], [3.514, 7.017, 10.78], [2.639, 7.148, 8.527], [2.053, 9.469, 8.813], [7.611, 1.225, 9.342], [7.236, 10.367, 0.665], [6.603, 10.072, 8.861], [3.766, 8.864, 7.327], [9.917, 2.575, 8.691], [7.76, 6.202, 1.623], [5.516, 4.065, 6.462], [5.711, 3.422, 8.968], [9.994, 3.357, 4.505], [6.776, 0.228, 4.468], [5.857, 8.094, 0.472], [5.716, 7.085, 6.494], [0.71, 0.942, 9.017], [4.18, 0.21, 3.884], [6.127, 1.469, 2.314], [4.428, 10.179, 0.566], [8.957, 8.515, 1.284], [10.15, 7.305, 8.132], [9.189, 3.766, 2.282], [4.689, 4.848, 4.121], [5.296, 2.233, 10.979], [5.211, 9.242, 5.226], [0.195, 5.228, 7.031], [8.232, 4.189, 0.116], [7.633, 8.064, 8.176], [1.958, 9.288, 4.267], [3.053, 5.037, 9.49], [3.36, 5.363, 2.195], [5.899, 5.573, 10.875], [3.791, 2.763, 2.059], [0.958, 6.863, 4.129], [8.761, 9.435, 9.758], [1.854, 3.733, 3.641], [1.151, 6.262, 10.218], [0.816, 1.657, 1.174], [1.039, 3.332, 9.174], [5.254, 0.977, 9.027], [9.944, 10.84, 0.717], [0.975, 7.942, 6.462], [7.791, 2.941, 7.379], [2.657, 3.61, 7.158], [1.62, 10.244, 0.883], [4.038, 2.379, 4.966], [10.383, 3.34, 0.276], [0.307, 10.675, 5.796], [8.619, 1.766, 3.354], [2.133, 1.036, 4.602], [9.823, 6.771, 3.057], [1.552, 3.891, 1.049], [7.187, 5.432, 7.994], [9.111, 0.438, 7.372], [5.394, 7.195, 9.006], [6.182, 3.976, 1.832], [10.152, 6.343, 0.435], [4.66, 7.051, 3.055], [5.761, 9.513, 2.679]], "Si": [[9.175, 6.966, 1.627], [8.737, 9.826, 0.379], [5.317, 2.622, 1.51], [5.132, 6.951, 10.56], [2.651, 3.691, 8.732], [6.524, 3.92, 7.699], [8.592, 1.721, 8.126], [1.822, 7.863, 5.078], [5.517, 10.288, 4.07], [10.798, 6.77, 6.776], [6.988, 4.991, 0.896], [0.396, 0.098, 1.467], [2.638, 3.915, 2.288], [5.164, 3.581, 4.973], [6.505, 6.923, 7.885], [7.056, 1.608, 3.653], [4.518, 8.098, 6.104], [1.112, 10.726, 4.448], [5.845, 9.622, 1.065]]}}, "run_times": ["melt and quench on the learned potential PET-MAD-S 1.6 (with VASP's single points, to correct its pressure), 6 runs (99 to 102 atoms): 5,632 to 7,061 s each on 4 vCPUs (AMD EPYC).", "r²SCAN+rVV10 relaxation in VASP, 6 runs (99 to 102 atoms): 254 to 2,240 s each on 16 vCPUs (AMD EPYC, Intel Xeon).", "r²SCAN response to a field in VASP, 4 runs (99 to 102 atoms): 885 to 1,916 s each on 16 vCPUs (AMD EPYC, Intel Xeon).", "r²SCAN+rVV10 force constants in VASP, 4 runs (99 to 102 atoms): 544 to 781 s each on 16 vCPUs (AMD EPYC, Intel Xeon).", "r²SCAN+rVV10 elastic constants in VASP, 6 runs (99 to 102 atoms): 915 to 1,192 s each on 16 vCPUs (AMD EPYC, Intel Xeon).", "HSE06 levels in VASP, 4 runs (99 to 102 atoms): 130 to 228 s each on 16 vCPUs (AMD EPYC, Intel Xeon).", "r²SCAN optical spectrum in VASP, 4 runs (99 to 102 atoms): 359 to 1,158 s each on 16 vCPUs (AMD EPYC)."]}